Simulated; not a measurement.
{"formula": "C13H13NO3S", "space_group": "P2_1", "property": "electric field gradients and quadrupole couplings", "method": {"name": "r²SCAN+rVV10", "program": "dft", "known_error": "In our tests on 74 crystals, 83 quadrupole couplings of various elements lay typically 10% from the measured ones, and within 25% four times in five, though small ones can be far off."}, "notes": ["The gradients are for atoms at rest. Vzz is the tensor's principal value of largest size. A coupling is the size of eQVzz/h, for the isotope's tabulated quadrupole moment Q (Stone, IAEA, INDC(NDS)-0833, 2021). A site's number counts its element's sites in the structure's order.", "Our tests had no ²H, and no ¹⁴N in a molecule. Where water or a CH₃, NH₃ or NH₄ group turns, a measured coupling is an average, and can be far smaller.", "The remaining notes are on the crystal's structure and ground state.", "In a crystal of molecules, the gap in r²SCAN+rVV10 was typically 35 to 45% narrower than by G₀W₀ in our tests."], "caution": "Some of these results are doubtful; see the notes after them.", "structure": {"cell": {"a": 5.316, "b": 7.881, "c": 14.201, "beta": 94.62}, "sites": [["C", "2a", 0.0655, 0.0021, 0.2244], ["C", "2a", 0.0889, 0.853, 0.1738], ["C", "2a", 0.0742, 0.2182, 0.8133], ["C", "2a", 0.1234, 0.5184, 0.7139], ["C", "2a", 0.1685, 0.8841, 0.5284], ["C", "2a", 0.1872, 0, 0.6026], ["C", "2a", 0.2619, 0.2343, 0.7505], ["C", "2a", 0.2871, 0.3843, 0.7009], ["C", "2a", 0.3575, 0.7649, 0.5186], ["C", "2a", 0.3465, 0.1754, 0.0201], ["C", "2a", 0.3979, 0.9951, 0.6672], ["C", "2a", 0.4119, 0.376, 0.3412], ["C", "2a", 0.4332, 0.2617, 0.4157], ["H", "2a", 0.0033, 0.8877, 0.4784], ["H", "2a", 0.0387, 0.0916, 0.6104], ["H", "2a", 0.1459, 0.6368, 0.6767], ["H", "2a", 0.1917, 0.1071, 0.2145], ["H", "2a", 0.2302, 0.8398, 0.1235], ["H", "2a", 0.1795, 0.1909, 0.0588], ["H", "2a", 0.2498, 0.3757, 0.2898], ["H", "2a", 0.2852, 0.1691, 0.4227], ["H", "2a", 0.3435, 0.6742, 0.461], ["H", "2a", 0.3815, 0.2931, 0.9828], ["H", "2a", 0.4358, 0.3948, 0.6531], ["H", "2a", 0.4655, 0.0062, 0.9207], ["H", "2a", 0.4899, 0.6482, 0.9308], ["O", "2a", 0.0697, 0.885, 0.8242], ["O", "2a", 0.1559, 0.5556, 0.0615], ["O", "2a", 0.4329, 0.1044, 0.7429], ["N", "2a", 0.3091, 0.031, 0.9555], ["S", "2a", 0.0568, 0.0328, 0.883]], "relaxed_in": "r²SCAN+rVV10", "starting_structure": "a measured one from the Crystallography Open Database"}, "values": {"sites": {"C1": {"Vzz_1e21_V_per_m2": 2.97, "asymmetry": 0.05}, "C2": {"Vzz_1e21_V_per_m2": 3.25, "asymmetry": 0.29}, "C3": {"Vzz_1e21_V_per_m2": -1.82, "asymmetry": 0.14}, "C4": {"Vzz_1e21_V_per_m2": 3.46, "asymmetry": 0.09}, "C5": {"Vzz_1e21_V_per_m2": 3.01, "asymmetry": 0.13}, "C6": {"Vzz_1e21_V_per_m2": 1.98, "asymmetry": 0.26}, "C7": {"Vzz_1e21_V_per_m2": -3.26, "asymmetry": 0.55}, "C8": {"Vzz_1e21_V_per_m2": 2.55, "asymmetry": 0.25}, "C9": {"Vzz_1e21_V_per_m2": 2.46, "asymmetry": 0.15}, "C10": {"Vzz_1e21_V_per_m2": 3.47, "asymmetry": 0.12}, "C11": {"Vzz_1e21_V_per_m2": -3.96, "asymmetry": 0.39}, "C12": {"Vzz_1e21_V_per_m2": 2.38, "asymmetry": 0.29}, "C13": {"Vzz_1e21_V_per_m2": 3.14, "asymmetry": 0.07}, "H1": {"Vzz_1e21_V_per_m2": 2.86, "asymmetry": 0.06, "isotope": "2H", "quadrupole_coupling_size_MHz": 0.198, "highest_NQR_line_MHz": 0.151}, "H2": {"Vzz_1e21_V_per_m2": 2.92, "asymmetry": 0.08, "isotope": "2H", "quadrupole_coupling_size_MHz": 0.202, "highest_NQR_line_MHz": 0.156}, "H3": {"Vzz_1e21_V_per_m2": 2.83, "asymmetry": 0.05, "isotope": "2H", "quadrupole_coupling_size_MHz": 0.196, "highest_NQR_line_MHz": 0.149}, "H4": {"Vzz_1e21_V_per_m2": 2.9, "asymmetry": 0.07, "isotope": "2H", "quadrupole_coupling_size_MHz": 0.201, "highest_NQR_line_MHz": 0.154}, "H5": {"Vzz_1e21_V_per_m2": 2.84, "asymmetry": 0.05, "isotope": "2H", "quadrupole_coupling_size_MHz": 0.197, "highest_NQR_line_MHz": 0.15}, "H6": {"Vzz_1e21_V_per_m2": 2.74, "asymmetry": 0.06, "isotope": "2H", "quadrupole_coupling_size_MHz": 0.189, "highest_NQR_line_MHz": 0.145}, "H7": {"Vzz_1e21_V_per_m2": 2.76, "asymmetry": 0.07, "isotope": "2H", "quadrupole_coupling_size_MHz": 0.191, "highest_NQR_line_MHz": 0.146}, "H8": {"Vzz_1e21_V_per_m2": 2.87, "asymmetry": 0.05, "isotope": "2H", "quadrupole_coupling_size_MHz": 0.199, "highest_NQR_line_MHz": 0.152}, "H9": {"Vzz_1e21_V_per_m2": 2.89, "asymmetry": 0.07, "isotope": "2H", "quadrupole_coupling_size_MHz": 0.2, "highest_NQR_line_MHz": 0.153}, "H10": {"Vzz_1e21_V_per_m2": 2.72, "asymmetry": 0.09, "isotope": "2H", "quadrupole_coupling_size_MHz": 0.188, "highest_NQR_line_MHz": 0.145}, "H11": {"Vzz_1e21_V_per_m2": 2.85, "asymmetry": 0.06, "isotope": "2H", "quadrupole_coupling_size_MHz": 0.197, "highest_NQR_line_MHz": 0.151}, "H12": {"Vzz_1e21_V_per_m2": 3.31, "asymmetry": 0.15, "isotope": "2H", "quadrupole_coupling_size_MHz": 0.229, "highest_NQR_line_MHz": 0.18}, "H13": {"Vzz_1e21_V_per_m2": 2.75, "asymmetry": 0.07, "isotope": "2H", "quadrupole_coupling_size_MHz": 0.19, "highest_NQR_line_MHz": 0.146}, "O1": {"Vzz_1e21_V_per_m2": 11.8, "asymmetry": 0.11, "isotope": "17O", "quadrupole_coupling_size_MHz": 7.31, "highest_NQR_line_MHz": 2.19}, "O2": {"Vzz_1e21_V_per_m2": 11.7, "asymmetry": 0.17, "isotope": "17O", "quadrupole_coupling_size_MHz": 7.26, "highest_NQR_line_MHz": 2.17}, "O3": {"Vzz_1e21_V_per_m2": 17.9, "asymmetry": 0.84, "isotope": "17O", "quadrupole_coupling_size_MHz": 11.1, "highest_NQR_line_MHz": 3.01}, "N": {"Vzz_1e21_V_per_m2": -9.61, "asymmetry": 0.33, "Vzz_axis": "at 70° to the line to its nearest atom, an H", "isotope": "14N", "quadrupole_coupling_size_MHz": 4.75, "highest_NQR_line_MHz": 3.95}, "S": {"Vzz_1e21_V_per_m2": 2.36, "asymmetry": 0.35, "isotope": "33S", "quadrupole_coupling_size_MHz": 3.96, "highest_NQR_line_MHz": 2.02}}}, "ground_state": {"method": "r²SCAN+rVV10", "program": "dft", "energy_above_hull_meV_per_atom": 233, "magnetic_order": "none"}, "notes_on_the_results": {"notes": ["By Löwdin's projections, N's p orbital along the axis of Vzz holds 1.73 electrons, and the two across it 1.23 each on average. These counts move charge from anions to cations, so they compare only between sites with like neighbours, and to about 0.03 electron. In our tests such counts followed large changes of a gradient, but not always those of about 10%.", "Where the asymmetry is near 1, Vzz's sign and axis say little."]}, "run_times": {"this_property": ["r²SCAN+rVV10 single point with electric field gradients (62 atoms, 72 k-points): 33 s on 16 vCPUs (Intel Xeon).", "r²SCAN+rVV10 single point (62 atoms, 72 k-points): 75 s on 16 vCPUs (Intel Xeon).", "Together these used 29 vCPU-minutes."]}}